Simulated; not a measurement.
{"formula": "ZrS2", "space_group": "P-3m1", "property": "relaxed structure and ground state", "method": {"name": "SCAN", "program": "VASP 6.6.1", "in_general": "The crystal is relaxed with density functional theory in VASP, a plane-wave PAW code, using SCAN, a meta-GGA functional, with spin. DFT starts from a learned potential's guess (PET-MAD or PET-OMat) where that lies near the starting structure, and from the starting structure too where the guess goes far. A few collinear magnetic orders are tried wherever a moment survives, and the relaxation keeps the starting symmetry unless such an order lowers it. All this is at 0 K, for perfectly ordered crystals, without zero-point energy, spin–orbit coupling, a Hubbard U or long-range dispersion forces. VASP gives the energies, forces and stresses, and our own optimiser moves the atoms and the cell, with the stress corrected for the finite cutoff."}, "structure": {"cell": {"a": 3.692, "c": 6.086}, "sites": [["Zr", "1a", 0, 0, 0], ["S", "2d", "1/3", "2/3", 0.2355]], "relaxed_in": "SCAN", "starting_structure": "a calculated one from the Materials Project", "before_relaxation": {"space_group": "P-3m1", "cell": {"a": 3.691, "c": 6.041}, "sites": [["Zr", "1a", 0, 0, 0], ["S", "2d", "1/3", "2/3", 0.2379]]}}, "values": {"volume_Å3_per_atom": 23.94, "density_g_per_cm3": 3.59, "formation_energy_eV_per_atom": -1.799, "band_gap_eV": 1.37, "least_direct_gap_eV": 1.99, "magnetic_order": "none"}, "notes_on_the_results": {"notes": ["Relaxed ZrS₂: space group P-3m1, 3 atoms in the primitive cell, 23.94 Å³ per atom, 3.59 g/cm³", "Neighbours: Zr has 6 S at 2.57 Å [ZrS₆ octahedron]. S has 3 Zr at 2.57 Å. The shortest Zr–Zr distance is 3.69 Å.", "The strongest bonds, judged by their lengths, form layers, and the shortest contact between those is S–S at 3.86 Å.", "Formation energy: −1.799 eV per atom, from ω-Zr (space group P6/mmm; SCAN puts this form 15 meV per atom lower than hcp Zr) and orthorhombic S₈ (space group Fddd).", "Magnetism: no moments survive from a start with parallel spins.", "Band gap (SCAN): 1.37 eV, indirect, from a point near k = (0.08, 0.08, 0) to L. The least direct gap is 1.99 eV, at Γ. Here k is in the reciprocal axes of the conventional cell."]}, "run_times": {"this_calculation": ["VASP, SCAN single point (3 atoms, 75 k-points, spin-polarised, light settings): 7.8 min on 4 vCPUs (AMD EPYC).", "The learned potential PET-OMat, finite-difference Hessian to precondition DFT's relaxation, 2 runs (3 atoms): 8 to 10 s each on 4 vCPUs.", "VASP, SCAN relaxation, 2 runs (3 atoms): 1.8 min (75 k-points, 6 steps) and 2.2 min (320 k-points, 5 steps) on 4 vCPUs (AMD EPYC).", "VASP, SCAN single point with band energies (3 atoms, 144 k-points, bands at 208 k-points): 1.9 min on 4 vCPUs (AMD EPYC).", "Together these used 56 vCPU-minutes."]}}